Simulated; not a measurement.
{"formula": "ZnC2O4", "space_group": "P2_1/c", "property": "point defect", "of": {"defect": "interstitial H"}, "method": {"name": "HSE06 supercell at one k-point, with the atoms held where r²SCAN left them after a search in PBEsol, and corrected for its size", "program": "VASP 6.6.1, with our DFT code for the band gap and the permittivities, and pydefect 0.10.1 for the correction", "known_error": "Hydrogen's levels were 0.09 eV from measured ones on average in eight semiconductors, though in wide gaps it came out deep where a shallow state is also seen."}, "notes": ["Charges from +1 to −1 were calculated, in a supercell of 84 atoms whose images lie 10.2 Å apart. There, at one mean-value k-point, away from Γ, VASP relaxed 15 defect structures with PBEsol, and then, with r²SCAN, the best at each charge that the defect held. A relaxation stops, often at its first step in the second functional, once it is predicted to gain under 4 meV more in the first or 8 meV in the second, and that gain is counted. One that runs out of steps may have up to 50 meV left. The size correction (after Kumagai and Oba) uses a static permittivity of 7 to 24 by axis.", "Only its likeliest places were calculated, so a lower one may have been missed. Only the nearest neighbours are listed, so longer bonds may be left out.", "The remaining notes are on the crystal's structure and ground state.", "The gap in r²SCAN is typically 20 to 30% too narrow, by our tests."], "caution": "Some of these results are doubtful; see the notes after them.", "structure": {"cell": {"a": 5.331, "b": 5.118, "c": 6.132, "beta": 119.68}, "sites": [["Zn", "2a", 0, 0, 0], ["C", "4e", 0.4554, 0.1182, 0.9101], ["O", "4e", 0.2015, 0.2029, 0.8223], ["O", "4e", 0.3574, 0.7099, 0.6351]], "relaxed_in": "r²SCAN", "starting_structure": "a calculated one from the Materials Project"}, "values": {"host_band_gap_eV": 5.18, "stable_charges": [1, -1], "transition_levels": [{"charges": "+1/-1", "above_valence_band_eV": 3.25, "below_conduction_band_eV": 1.93}]}, "ground_state": {"method": "r²SCAN", "program": "our DFT code", "energy_above_hull_meV_per_atom": 81, "magnetic_order": "none"}, "notes_on_the_results": {"notes": ["VASP then ran HSE06 on three of the defect's structures and on the perfect cell, with the atoms held. Those are the states that were stable in r²SCAN or might become so, and the hybrid hasn't tested any other charge. The valence-band top is the perfect cell's highest level, moved by r²SCAN's step from its k-point to the true top, and the gap of 5.2 eV is HSE06's by our DFT code.", "As the Fermi level rises through the gap, the defect's charge goes from +1 to −1. (+1/−1) lies 3.25 eV above the valence-band top and 1.93 eV below the conduction-band bottom. It takes more than one electron at once (negative U), and there the charge 0 lies 0.29 eV higher.", "Counting from the valence-band top, the study from r²SCAN's energies, in the same gap, has (+1/−1) at 3.19 eV.", "At a charge of +1, it has 1 O at 1.02 Å. At a charge of −1, it has 1 C at 1.10 Å.", "HSE06 often makes so wide a gap too narrow, by a few tenths of an eV or, in the widest, by over 2 eV, so levels may lie further from one edge or both than is given, and one just inside the true gap may be missed."]}, "run_times": {"this_property": ["Our DFT code, r²SCAN single point (14 atoms, 72 k-points): 7 s on 4 vCPUs (AMD EPYC).", "Our DFT code, HSE06 single point with band energies (14 atoms, 36 k-points, bands at 1 k-point): 26 s on 16 vCPUs (AMD EPYC).", "Our DFT code, r²SCAN single point with band energies (14 atoms, 144 k-points, bands at 4 k-points): 10 s on 4 vCPUs (AMD EPYC).", "Our DFT code, r²SCAN DFPT Γ-point phonons, permittivity and Born charges with their ground state (14 atoms, 72 k-points, further k-points of its own for the field's response): 23 s on 16 vCPUs (AMD EPYC).", "pydefect, finite-size charge corrections, 18 runs: 2 to 3 s each on 4 vCPUs, summing to 43 s.", "Its runs, timed or not, include those on the perfect crystal, and the semilocal search for the defect's structures."]}}